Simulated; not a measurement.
{"formula": "Ca2AmSbO6", "space_group": "Pc", "property": "magnetic ground state among collinear orders", "method": {"name": "r²SCAN", "program": "dft", "known_error": "On compounds of Ce, Yb and the actinides in our tests, it told rightly whether a magnet has a net moment or is an antiferromagnet in 29 of 41, and gave moments to 30 of 43 that have no magnetic order."}, "notes": ["The moments are spins alone, and a site's is that within a sphere whose radius is about 0.4 of its atom's shortest bond.", "The values with spin–orbit coupling rest on a further run, with no atom moved and the spins started along c. All the others leave it out.", "Nearly all the compounds of Am from which the hull is built are copies of like elements' compounds, so a missing competing phase is likelier than usual.", "A partly filled 5f shell has several states in r²SCAN, and a calculation can end in one that is up to 0.1 eV per atom above the lowest, with another gap and another ranking of the magnetic orders. In our tests against measurement, r²SCAN bound trivalent americium too weakly, by about 0.8 eV for each Am atom, and tetravalent by 0.4. So it can make americium divalent where it really isn't.", "The moments on americium are the spins alone, without the orbital moment. In trivalent americium, the usual kind, the orbital moment cancels the spin, so americium may really have no moment.", "r²SCAN puts the filled 5f levels of americium too high and the empty ones too low, so the real gap may be much wider than r²SCAN's, as it was by 1.5 to 2 eV in our tests of three dioxides.", "With spin–orbit coupling a gap in r²SCAN is usually too narrow, so it needn't be nearer the real one than the gap without."], "caution": "Some of these results are doubtful; see the notes after them.", "values": {"magnetic_order": "ferromagnetic", "kind_of_order_is_decided_in_this_method": false, "net_moment_μB_per_formula_unit": 6.0, "magnetisation_T": 0.52, "site_moments_μB": {"Am": 5.39}, "with_spin_orbit": {"sizes_of_spin_moments_μB": {"Am": 5.2}, "net_spin_moment_μB_per_formula_unit": 5.83}, "without_it_on_the_same_k_points": {"sizes_of_spin_moments_μB": {"Am": 5.39}, "net_spin_moment_μB_per_formula_unit": 6.0}, "list_of_orders": [{"order": "parallel spins", "energy_meV_per_magnetic_atom": 0}, {"order": "spins opposed in none of the Am–Am pairs at 5.42 Å, none at 5.45 Å and all at 5.88 Å", "energy_meV_per_magnetic_atom": 0.6}, {"order": "spins opposed in half of the Am–Am pairs at 5.42 Å, half at 5.45 Å and none at 5.88 Å", "energy_meV_per_magnetic_atom": 2.5}, {"order": "spins opposed in half of the Am–Am pairs at 5.42 Å, half at 5.45 Å and all at 5.88 Å", "energy_meV_per_magnetic_atom": 2.9}, {"order": "spins opposed in all of the Am–Am pairs at 5.42 Å, all at 5.45 Å and none at 5.88 Å", "energy_meV_per_magnetic_atom": 5.1}]}, "structure": {"cell": {"a": 5.622, "b": 5.877, "c": 9.83, "beta": 124.46}, "sites": [["Ca", "2a", 0, 0.1974, 0], ["Ca", "2a", 0.2326, 0.2471, 0.746], ["Am", "2a", 0.4664, 0.306, 0.4916], ["Sb", "2a", 0.7323, 0.2479, 0.2455], ["O", "2a", 0.0788, 0.0767, 0.2992], ["O", "2a", 0.3931, 0.4245, 0.1975], ["O", "2a", 0.4995, 0.0386, 0.6774], ["O", "2a", 0.6145, 0.3027, 0.0155], ["O", "2a", 0.8427, 0.1916, 0.4755], ["O", "2a", 0.9728, 0.4689, 0.814]], "relaxed_in": "r²SCAN", "starting_structure": "a guess, made by putting other elements into another crystal's structure, with its cell estimated from like compounds, by learned potentials and a fit to DFT's volumes"}, "ground_state": {"method": "r²SCAN", "program": "dft", "energy_above_hull_meV_per_atom": 0}, "notes_on_the_results": {"notes": ["By their coarse meshes of k-points, the list's energies can be several meV off.", "The magnetic order is undecided, since the lowest states are too close to rank with confidence. One of them has opposed spins and no net moment, and the values are for another. The pairs that O bridges at over 140° are Am–O–Am at 5.42 Å (155°) and 5.45 Å (151°).", "This is the lowest state found from 13 collinear starts. The list's distances and energies, per Am, are from rougher runs with fewer k-points, on the structure relaxed from parallel spins. With the full k-points, and relaxed only where that promised a gain, the best other state lies 0.7 meV per Am higher. In the rougher runs, an opposed order at +3.7 meV per Am has a gap in r²SCAN that is 0.12 eV wider than parallel spins'. The list leaves out further states, from +3.0 up."]}}